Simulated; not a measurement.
{"what": "Modifying a surface, as before an etch: added HCl, on bare hexagonal La₂O₃(0001)", "coverage": "1 HCl molecule in the cell, which is 0.8 per nm², or 1/9 for each (1×1) cell of the unreconstructed face", "series": "The coverage changes, through 1, 2, 4, 7, 9 and 14 in the cell.", "method": "Plane-wave PAW DFT in our DFT code, with a smooth cutoff centred on 570 eV, a Γ-centred 2×2 mesh, a dipole correction, and Gaussian smearing of 0.02 eV, extrapolated to zero. Slabs and gases were relaxed in r²SCAN+rVV10. RPBE, rev-vdW-DF2 and HSE06 are single points on the r²SCAN+rVV10 structures and lattice, and of those only rev-vdW-DF2 has dispersion. The cell keeps the untreated lattice, so a modified layer can be strained. Energies have no zero-point, thermal or spin–orbit terms, and none is a barrier. Each slab's energy had a search for lower electronic states, spin-polarised ones included (a lighter one in HSE06). Each gas is the lowest of a few shapes, in each functional's own lowest spin, which needn't be the measured ground state.", "starting_surface": "La₃₆O₅₄, over 120.3 Å². The slab was cut from the bulk crystal, with 2 layers of five planes, of which the lowest is held. Its back is bare and relaxed.", "search": "Basin hopping with short anneals, on the learned potentials PET-MAD-XS and PET-MAD-S (1.6), which have no spin, tried 4,891 structures, with the added atoms on the surface, in its bonds and beneath it. The lowest structures with other added elements were also tried here, first on a learned potential. The surface's own atoms could move, but none was added or lost. A structure didn't count if a molecule had come off (but for a hydride that hydrogen bonds hold), if two like added atoms had bonded, if one lay among the held atoms, or if it stood over 6 Å above the starting top. DFT calculated 16 of them and relaxed 10, with PET-MAD-S choosing the optimiser's steps. The lowest in this cell needn't be the real surface's form, nor one that it can reach.", "known_errors": "This surface's values haven't been checked against measurements. On elemental metals, r²SCAN+rVV10 overbound 14 measured adatoms by a mean 12% of their bonds (0.41 eV), and RPBE erred by 5%. Against nine measured enthalpies of reactions among main-group gases, the bare electronic energies were off by a mean 2% (0.16 eV) in r²SCAN+rVV10, 8% in RPBE, 5% in rev-vdW-DF2 and 2% in HSE06. Against four of tungsten's fluorides, which also lack spin–orbit coupling, r²SCAN+rVV10 overbound by a mean 7% (0.9 eV). Removal energies haven't been checked against measurements, and aren't etch rates. They can jump by several eV between coverages, with how well the hole heals. Of about 1,600 whose remaining atoms another calculation also reached, a fifth were over 10% lower with the rest in its lowest known form. RPBE's removal energies can be far below the others'. In one test each on Si, TiN and HfO₂, relaxing the slabs in RPBE at its own volume raised them by 1, 5 and 19% (up to 0.65 eV), which closed under a fifth of that difference. A second search, twice as hard and from another seed, ended over 0.05 eV a cell above or below the first in 3 of 78 plain overlayers, and in 33 of 76 rebuilt layers. Those 33 differed by a median 3% of the mean reaction energy (0.04 eV), and four by over 10%. On the same structures and one k-point, VASP differed from our DFT code by a mean 0.7% in both 173 reaction energies (0.01 eV) and 100 removal energies (0.03 eV).", "lowest_structure_in_r²SCAN+rVV10": "The added atoms lie on the surface, and break none of its back bonds. Still whole: 0 of the 1 HCl. New bonds among the surface's own atoms: 1 La–O.", "reaction_energies_eV (negative is downhill)": [{"reaction": "HCl(g) → HCl(surface, split or whole)", "mean_from_the_starting_surface": {"r²SCAN+rVV10": -1.98, "RPBE": -1.25, "rev-vdW-DF2": -1.71, "HSE06": -1.81}, "methods_on_its_sign": "they agree"}], "the_modified_layer": {"about": "All in r²SCAN+rVV10, as means over each group. For the surface's own atoms, two numbers are the values before and after the modification. Bonds are judged by distance. A back bond joins two of the starting surface's atoms, other than H and terminal groups, and counts as broken once it's 25% longer or another atom has gone into it. ICOHP (more negative for a stronger covalent bond, and not a bond energy) and the bond order ICOBI come from our DFT code's own, still provisional projection, and compare only between bonds of the same elements. Bader's charges are left out where their basins are in doubt. Löwdin's depend on the projection, and show only trends. An H on an anion can lie near enough to La to count as bonded to it, here and in the removals, which is only a contact.", "added_atoms": [{"atoms": "1 Cl, bonded to 2 La", "height_over_those_Å": 2.22, "Bader_charge_e": -0.79, "Löwdin_charge_e": -0.45, "Cl–La": {"length_Å": 3.008, "ICOHP_eV": -2.29, "ICOBI": 0.37}}, {"atoms": "1 H, bonded to 1 O", "height_over_those_Å": 0.89, "Bader_charge_e": 0.58, "Löwdin_charge_e": 0.38, "H–O": {"length_Å": 0.967, "ICOHP_eV": -9.3, "ICOBI": 0.79}}], "lowest_and_highest_added_atom_over_the_starting_top_Å": [1.31, 1.66], "mean_distance_to_the_nearest_like_added_atom_Å": {"H": 11.79, "Cl": 11.79}, "the_surface's_atoms": [{"atoms": "2 La, bonded to 1 Cl of the added atoms", "rise_Å": 0.05, "Bader_charge_e": [2.09, 2.1], "change_of_Löwdin_charge_e": -0.01, "back_bonds_an_atom": {"before": 6.0, "kept": 6.0}, "kept_back_bonds": {"to": "O", "length_Å": [2.535, 2.598], "ICOHP_eV": [-3.24, -2.9], "ICOBI": [0.497, 0.441]}}, {"atoms": "1 O, bonded to 1 H of the added atoms", "rise_Å": 0.42, "Bader_charge_e": [-1.38, -1.34], "change_of_Löwdin_charge_e": -0.04, "back_bonds_an_atom": {"before": 3.0, "kept": 3.0}, "kept_back_bonds": {"to": "La", "length_Å": [2.347, 2.542], "ICOHP_eV": [-4.56, -2.78], "ICOBI": [0.679, 0.371]}}], "broken_back_bonds_in_the_cell": 0}, "levels_eV": {"about": "The edges are the highest filled and lowest empty levels on the mesh, from the vacuum over the top face. The whole slab's are often states of its untreated back, so the upper half's take only levels with a third or more of their weight above about the starting slab's middle, and can jump by 1 eV or more as a level crosses that share. They are a thin slab's, which may be surface states, and aren't the bulk's ionisation energy or electron affinity.", "edges": {"r²SCAN+rVV10": {"before": {"whole_slab": [-5.77, -1.34], "upper_half": [-5.77, -1.35]}, "after": {"whole_slab": [-6.08, -1.81], "upper_half": [-6.08, -1.81]}}, "HSE06": {"before": {"whole_slab": [-6.39, -1.05], "upper_half": [-6.39, -1.05]}, "after": {"whole_slab": [-6.7, -1.48], "upper_half": [-6.7, -1.48]}}}, "rise_of_the_vacuum_level_over_the_held_atoms'_potential": {"r²SCAN+rVV10": 0.43, "RPBE": 0.44, "rev-vdW-DF2": 0.4, "HSE06": 0.43}}, "other_structures": {"others_that_r²SCAN+rVV10_relaxed_to_within_0.01_to_0.2_eV_a_cell": 2, "some_with_other_sites_or_bonds (which needn't be the next lowest)": [{"r²SCAN+rVV10_energy_above_this_one_eV_a_cell": 0.05, "added_atoms": "1 Cl bonded to 3 La; 1 H bonded to 1 O. Broken bonds of the surface's own: 0. New ones: 2."}, {"r²SCAN+rVV10_energy_above_this_one_eV_a_cell": 0.45, "added_atoms": "1 Cl bonded to 3 La; 1 H bonded to 1 O. Broken bonds of the surface's own: 2. New ones: 2."}]}, "structure": {"about": "Relaxed in r²SCAN+rVV10, in Cartesian Å, and without its 54 deepest atoms.", "cell": [[11.786, 0.0, 0.0], [-5.893, 10.207, 0.0], [0.0, 0.0, 30.0]], "added": ["Cl 1.33 3.13 13.93", "H 1.92 5.47 13.59"], "others": ["O 2.01 5.84 12.70", "O -3.91 9.10 12.37", "O 3.91 9.10 12.35", "O -1.93 5.66 12.32", "O 7.87 2.25 12.30", "O 5.90 5.67 12.26", "O 0.00 9.07 12.24", "O 4.03 2.23 12.22", "La 2.03 1.14 11.77", "La 5.90 7.97 11.72", "La 3.98 4.49 11.72", "La -1.99 7.94 11.71", "La 7.88 4.54 11.70", "La -0.02 4.54 11.67", "La 5.93 1.12 11.64", "La 1.98 8.02 11.63", "La 9.72 1.07 11.59", "O -0.05 2.20 11.34", "O 0.13 6.68 10.28", "O 2.19 3.68 10.25", "O 2.01 10.19 10.24", "O 3.83 6.78 10.22", "O -2.01 10.18 10.20", "O -3.88 6.84 10.20", "O 5.89 3.43 10.15", "O 5.87 9.84 10.11", "O 9.58 3.57 10.11", "La -0.02 2.27 8.76", "La -3.95 9.06 8.71", "La 3.93 2.30 8.70", "La 1.98 5.66 8.69", "La -1.99 5.65 8.68", "La 5.89 5.66 8.68", "La 7.85 2.32 8.68", "La -0.02 9.07 8.67", "La 3.96 9.04 8.67"]}, "run_times": ["r²SCAN+rVV10 relaxation of the starting surface in our DFT code, with other functionals' single points (90 atoms): 2,592 s on 16 vCPUs (Intel Xeon).", "r²SCAN+rVV10 relaxations of a gas in our DFT code, with other functionals' single points (2 atoms): 291 s on 8 vCPUs (AMD EPYC).", "relaxations with the treatment undone, on the learned potential PET-MAD-S (1.6): 33 s on 16 vCPUs (AMD EPYC 9755).", "HSE06 single points in our DFT code, from r²SCAN+rVV10's states, 2 runs (90 to 92 atoms): 48 to 49 s each on one H100.", "basin hopping on the learned potentials PET-MAD-XS and PET-MAD-S (1.6), 2 runs (92 atoms): 1,123 to 1,537 s each on 16 vCPUs (AMD EPYC, Intel Xeon).", "r²SCAN+rVV10 relaxations of a coverage's candidates in our DFT code, with other functionals' single points (92 atoms): 7,161 s on 16 vCPUs (Intel Xeon).", "relaxations with a learned potential, and not DFT, 2 runs (92 atoms): 1 to 2 s each on one shared H100.", "a look for atoms to remove, on the learned potential PET-MAD-S (1.6): 2 s on 16 vCPUs (Intel Xeon)."]}